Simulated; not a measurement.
{"material": "amorphous Si₂Ta₂O₉ on monolayer MoTe₂", "family": "amorphous insulators on monolayer channels", "design": {"channel": "MoTe2", "host": "Si", "guest": "Ta", "share": 0.5, "nitrogen": 0}, "what": "band alignment of amorphous Si₂Ta₂O₉ and monolayer MoTe₂, as the mean of 16 stacks", "method": "A stack is periodic, with one perfect trigonal prismatic sheet of 12 formula units between the two faces of a film of the insulator. The film was melted and quenched alone by the learned potential PET-MAD, with every mass set to 25 u, and four hydrogens on each face, which extra anions balance (two H₂O in an oxide). Restraints kept it within 21 Å, the anions apart, and each hydrogen on an anion near its face. That potential, with D3's dispersion, laid the sheet on the film and set the stack's height. Then r²SCAN+rVV10 relaxed its atoms for up to about eight steps at Γ, and r²SCAN at one other k-point lined up the sheet and the film's middle by the potentials at their atoms. The insulator's edges are medians over 6 cells of the glass alone, which PET-MAD quenched and r²SCAN relaxed. They are from PBE0 with 1/ε∞ of exact exchange, in one snapshot of PET-MAD's zero-point and 300 K vibrations. The sheet is cut from the 2H crystal, as r²SCAN+rVV10 relaxes that. Its edges are the free sheet's in HSE06, each moved as spin–orbit coupling moves r²SCAN's. The code is our DFT code, but for the crystal, the spin–orbit shifts and the glass's ε∞, which are VASP's. The optical permittivity is from r²SCAN in VASP.", "check_against_measurements": {"summary": "This method failed its check, against 20 barriers for holes by photoemission on MoS₂ and WS₂ of one or more layers. A change of insulator was 1.31 eV off (root mean square), where 0.5 was allowed and predicting no change gives 1.28. The values were 1.0 eV off, and the worst, one each of TiO₂ and ZnO, 2.5 eV. Three changes of channel on silica were 0.95 eV off, against 0.57. Six conduction edges by internal photoemission were from 0.4 eV too low to 1.4 eV too high. These figures are from before hydrogen was tethered to the anions in the melt. The channel's gap, which the barrier for electrons subtracts, is unchecked, as are the density, the permittivity and the bonds.", "properties": {}}, "caveats": ["The barriers rest on the dipoles of the film's faces, which the potential and the assumed amount of hydrogen set, and the standard errors leave that out. The potential feels no long-range field, and nothing keeps a film unpolarised. So a stack's barriers are for the film's middle, between faces whose own can differ by 2 eV. An insulator that is grown on a sheet may meet it quite differently, and its screening of the sheet's gap isn't included.", "A stack has a gap if r²SCAN gives it over 0.3 eV at its one k-point. The others are averaged in, and the mean is unsound if they are the majority.", "By our own rule, a cell is partly crystallised if its cations' strongest Bragg peak is over half a perfect crystal's. Glassy ones have 0.15 to 0.4 of it, and some lie between.", "The hybrid's gaps of these glasses can miss those of real films by about 2 eV either way. Silica's is 9.9 eV against a measured 8.9 (Afanas'ev and Stesmans, 2000).", "The quick quench leaves defects in some films, such as molecules of water, or silicon with under four anions."], "against_photoemission": "This very pair wasn't compared. In the check's SiO₂ on multilayer MoTe₂, the insulator's conduction edge over the channel's valence edge is 0.28 eV below one group's measured value. This design may miss by another amount.", "percent_of_stacks_with_a_gap": 93.75, "channel_gap_ev": 1.373, "values": {"electron_barrier_ev": 0.762, "hole_barrier_ev": 4.623, "insulator_gap_ev": 6.758, "density_g_cm3": 4.57, "optical_permittivity": 2.94}, "standard_errors_of_sampling": {"electron_barrier_ev": 0.153, "hole_barrier_ev": 0.163, "insulator_gap_ev": 0.165, "density_g_cm3": 0.097, "optical_permittivity": 0.047}, "standard_deviation_between_stacks_ev": 0.461, "with_the_glass_edges_from": {"r2scan": {"electron_barrier_ev": -0.221, "hole_barrier_ev": 3.081}, "hse06": {"electron_barrier_ev": 0.142, "hole_barrier_ev": 3.838}, "dielectric_dependent_pbe0_at_rest": {"electron_barrier_ev": 0.802, "hole_barrier_ev": 4.856}}, "partly_crystallised_but_counted_with_the_rest": {"stacks": "0 of 16", "cells_of_the_glass": "0 of 6"}, "estimate_for_four_sheets": {"how": "No such stack was calculated. Four free sheets' edges are placed by the potentials at their outermost sheet's atoms, in the monolayer's line-up. They are from a 6×6 k-mesh, which can widen the gap by about 0.1 eV.", "electron_barrier_ev": 0.782, "hole_barrier_ev": 4.616, "channel_gap_ev": 1.36}, "definitions": "The barrier for holes is the channel's valence edge less the insulator's, and that for electrons is the insulator's conduction edge less the channel's. By our own rule, the glass's valence edge passes over one filled level for every 20 anions, which in oxides usually puts it 0.2 to 0.7 eV under the highest, and with nitrogen can put it further. Its conduction edge passes over up to as many empty levels that are spread over fewer than ten atoms.", "run_times": ["r²SCAN and HSE06 on the channel in our DFT code, 2 runs (3 to 12 atoms): 17 to 235 s each on 16 vCPUs (AMD EPYC, Intel Xeon).", "melt, quench and vibrations of the glass with PET-MAD, 6 runs (104 atoms): 1,718 to 2,191 s each on 4 vCPUs (AMD EPYC).", "r²SCAN relaxation of the glass in our DFT code, 6 runs (104 atoms): 182 to 539 s each on 16 vCPUs (AMD EPYC, Intel Xeon).", "levels of the glass in our DFT code, once with HSE06 and twice with dielectric-dependent PBE0, 6 runs (104 atoms): 229 to 577 s each on 16 vCPUs (AMD EPYC, Intel Xeon).", "melt and quench of the film with PET-MAD, 16 runs (155 atoms): 921 to 2,681 s each on 4 vCPUs (AMD EPYC, Intel Xeon).", "relaxation of the sheet on the film with PET-MAD and D3, 16 runs (191 atoms): 321 to 770 s each on 4 vCPUs (AMD EPYC, Intel Xeon).", "r²SCAN+rVV10 relaxation of the stack in our DFT code, 16 runs (191 atoms): 99 to 500 s each on 16 vCPUs (AMD EPYC, Intel Xeon)."]}